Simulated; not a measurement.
{"formula": "GeTa2O6", "space_group": "Cc", "property": "point defect", "of": {"defect": "N on O's site", "site": ["O", "4a", 0.4235, 0.4244, 0.0804]}, "method": {"name": "HSE06 supercell at one k-point, with the atoms held where r²SCAN left them after a search in PBEsol, and corrected for its size", "program": "VASP 6.6.1, with our DFT code for the band gap and the permittivities, and pydefect 0.10.1 for the correction", "known_error": "Only two deep acceptors' levels were checked, which were 0.06 and 0.13 eV deeper than measured; it binds localised holes less deeply than our study in r²SCAN, by up to 2 eV in the widest gaps."}, "notes": ["Only the nearest neighbours are listed, so longer bonds may be left out.", "The remaining notes are on the crystal's structure and ground state.", "The gap in r²SCAN is typically 20 to 30% too narrow, by our tests."], "caution": "Some of these results are doubtful; see the notes after them.", "structure": {"cell": {"a": 16.9, "b": 4.856, "c": 5.547, "beta": 90.03}, "sites": [["Ge", "4a", 0, 0.1912, 0], ["Ta", "4a", 0.1637, 0.2474, 0.3718], ["Ta", "4a", 0.3268, 0.2544, 0.0341], ["O", "4a", 0.0618, 0.0775, 0.2991], ["O", "4a", 0.1348, 0.4578, 0.6354], ["O", "4a", 0.2103, 0.0627, 0.0495], ["O", "4a", 0.2738, 0.436, 0.3448], ["O", "4a", 0.3502, 0.044, 0.7607], ["O", "4a", 0.4235, 0.4244, 0.0804]], "relaxed_in": "r²SCAN", "starting_structure": "a guess, made by putting other elements into another crystal's structure, and relaxing or resizing it with learned potentials"}, "values": {"host_band_gap_eV": 3.3, "stable_charges": [3, 2, 1, -1], "further_charges_may_be_stable": true, "transition_levels": [{"charges": "+3/+2", "above_valence_band_eV": 0.55, "below_conduction_band_eV": 2.75}, {"charges": "+2/+1", "above_valence_band_eV": 0.63, "below_conduction_band_eV": 2.67}, {"charges": "+1/-1", "above_valence_band_eV": 0.97, "below_conduction_band_eV": 2.32}]}, "ground_state": {"method": "r²SCAN", "program": "our DFT code", "energy_above_hull_meV_per_atom": 18, "magnetic_order": "none"}, "notes_on_the_results": {"notes": ["Charges from +3 to −1 were calculated, in a supercell of 72 atoms whose images lie 10.4 Å apart. There, at one mean-value k-point, away from Γ, VASP relaxed 19 defect structures with PBEsol, and then, with r²SCAN, the best at each charge that the defect held. A relaxation stops, often at its first step in the second functional, once it is predicted to gain under 4 meV more in the first or 8 meV in the second, and that gain is counted. One that runs out of steps may have up to 50 meV left. The size correction (after Kumagai and Oba) uses a static permittivity of 20 to 45 by axis. Of three sites it is on the one that is lowest at a charge of −1, by 0.17 and 0.35 eV in PBEsol. Its other charges were started only there, and on another site its levels may differ. Of the six sites that O has, only three were calculated.", "VASP then ran HSE06 on six of the defect's structures and on the perfect cell, with the atoms held. Those are the states that were stable in r²SCAN or might become so, and the hybrid hasn't tested any other charge. The valence-band top is the perfect cell's highest level, moved by r²SCAN's step from its k-point to the true top, and the gap of 3.3 eV is HSE06's by our DFT code. These values leave out spin–orbit coupling, which narrows the ground state's gap by 0.05 eV.", "As the Fermi level rises through the gap, the defect's charge goes from +3 to +2, then +1, then −1. (+3/+2) lies 0.55 eV above the valence-band top and 2.75 eV below the conduction-band bottom. (+2/+1) lies 0.63 eV above the valence-band top and 2.67 eV below the conduction-band bottom. (+1/−1) lies 0.97 eV above the valence-band top and 2.32 eV below the conduction-band bottom. It takes more than one electron at once, but there the charge 0 lies 0.03 eV higher, so near that a negative U isn't shown.", "Counting from the valence-band top, the study from r²SCAN's energies, in the same gap, has (+3/+2) at 0.43 eV; (+2/+1) at 0.57 eV; (+1/0) unsettled at 0.64 eV; (0/−1) at 1.17 eV. That study's energy at a charge of 0 isn't plain r²SCAN's, whose self-interaction tends to spread a carrier. The trapped hole's energy is taken from its orbital, as calculated in the same structure without that carrier.", "At a charge of −1, it has 1 Ta at 1.87 Å and 2 Ge at 1.90 to 2.03 Å, where O had 1 Ta at 1.85 Å and 1 Ge at 1.88 Å. At a charge of +1, it has 2 Ge at 1.89 to 2.02 Å and 1 Ta at 2.00 Å, where O had 1 Ta at 1.85 Å and 1 Ge at 1.88 Å, and lies 0.5 Å off the site. At a charge of +2, with one unpaired electron and 50% of the atoms' spin on one Ge, it has 2 Ge at 1.90 Å and 1 Ta at 2.07 Å, where O had 1 Ta at 1.85 Å and 1 Ge at 1.88 Å, and lies 0.5 Å off the site. At a charge of +3, it has 2 Ge at 1.87 to 2.05 Å and 1 Ta at 1.97 Å, where O had 1 Ta at 1.85 Å and 1 Ge at 1.88 Å, and lies 0.6 Å off the site.", "With self-interaction taken out, the study in r²SCAN traps a hole 1.17 eV from the valence-band top, at a charge of 0. Methods can differ by half an eV or more on such a carrier, even on one structure.", "In r²SCAN another spin lay about as low at a charge of +3. The hybrid wasn't run with that spin, so such a charge may be more stable than it seems here.", "The charge +2 is stable by only 0.04 eV, which is within this method's error, so it may not be stable at all. In the study in r²SCAN, the last hole at a charge of +3 and +2 is bound hardly more deeply, if at all, than one that traps itself in the perfect crystal, which gains 0.78 eV with its self-interaction avoided. So it may belong or pass to the host, and those charges may not be stable. In such a compound of Ta, HSE06's gap may be too wide as well as too narrow, and the levels' depths err with it."]}, "run_times": {"this_property": ["Our DFT code, r²SCAN single point (18 atoms, 36 k-points): 17 s on 4 vCPUs (Intel Xeon).", "Our DFT code, HSE06 single point with band energies (18 atoms, 36 k-points, bands at 3 k-points): 93 s on 16 vCPUs (Intel Xeon).", "Our DFT code, r²SCAN single point with band energies (18 atoms, 100 k-points, bands at 4 k-points): 64 s on 4 vCPUs (Intel Xeon).", "Our DFT code, r²SCAN DFPT Γ-point phonons, permittivity and Born charges with their ground state (18 atoms, 72 k-points, further k-points of its own for the field's response): 71 s on 16 vCPUs (AMD EPYC).", "pydefect, finite-size charge corrections, 33 runs: 2 to 3 s each on 4 vCPUs, summing to 82 s.", "Its runs, timed or not, include those on the perfect crystal, and the semilocal search for the defect's structures."]}}